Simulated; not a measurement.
{"formula": "C2H6KN4O4P", "space_group": "Fdd2", "property": "Raman spectrum", "method": {"name": "harmonic modes at Γ, from force constants by displacements in r²SCAN+rVV10, and Born charges and Raman tensors by perturbation theory in r²SCAN, with Placzek's formula for a powder's areas at 532 nm and 300 K, off resonance", "program": "The DFT code, with our own scripts for the modes, their symmetries and their areas", "known_error": "In our tests on 40 insulators, half of 110 measured Raman lines were met within 1.4%, and nine in ten within 7%; the line of largest area was the one that is measured strongest in 8 of 10 crystals (whose spectra we took from memory), and no efficiency was set against a measured one."}, "notes": ["Strongest means of largest area. Widths aren't calculated, and a narrow line may stand taller.", "Only a few kinds of bond are examined in naming a mode's motion, so it may also stretch others.", "Polar modes are given at their transverse frequencies, with only the Raman area that is scattered within about 15 cm⁻¹ of those. Their longitudinal and oblique waves scatter at other frequencies, and are left out of the lines, the total and the shares.", "The remaining notes are on the crystal's structure and ground state.", "The gap in r²SCAN+rVV10 is typically 20 to 30% too narrow, by our tests."], "structure": {"cell": {"a": 10.336, "b": 12.542, "c": 10.842}, "sites": [["K", "8a", 0, 0, -0.0043], ["C", "16b", 0.0821, 0.1377, 0.7138], ["P", "8a", 0, 0, 0.3133], ["O", "16b", 0.0178, 0.3607, 0.28], ["O", "16b", 0.032, 0.1003, 0.245], ["N", "16b", 0.0981, 0.2987, 0.9497], ["N", "16b", 0.1219, 0.2288, 0.6562], ["H", "16b", 0.0281, 0.2941, 0.8848], ["H", "16b", 0.0669, 0.2939, 0.679], ["H", "16b", 0.1132, 0.4796, 0.2327]], "relaxed_in": "r²SCAN+rVV10", "starting_structure": "a calculated one from the Materials Project"}, "values": {"lines_allowed_by_symmetry": 105, "strongest_line_cm-1": 3343, "strongest_line_percent_of_area": 17, "strongest_line_efficiency_1e-9_per_cm_per_sr": 72, "total_efficiency_1e-9_per_cm_per_sr": 420, "lines": [{"frequency_cm-1": 55, "symmetry": "B1", "area_percent_of_strongest": 1, "kinetic_energy_and_motion": "O 69%; turns C₂H₆PO₄N₄ groups"}, {"frequency_cm-1": 84, "symmetry": "B2", "area_percent_of_strongest": 2, "kinetic_energy_and_motion": "K 61%"}, {"frequency_cm-1": 91, "symmetry": "B1", "area_percent_of_strongest": "<1", "kinetic_energy_and_motion": "K 94%"}, {"frequency_cm-1": 100, "symmetry": "B2", "area_percent_of_strongest": "<1", "kinetic_energy_and_motion": "K 43%, O 21%, N 16%; shifts C₂H₆PO₄N₄ groups"}, {"frequency_cm-1": 105, "symmetry": "B2", "area_percent_of_strongest": 3, "kinetic_energy_and_motion": "O 37%, N 25%; turns C₂H₆PO₄N₄ groups"}, {"frequency_cm-1": 110, "symmetry": "A2", "area_percent_of_strongest": "<1", "kinetic_energy_and_motion": "K 96%"}, {"frequency_cm-1": 112, "symmetry": "A2", "area_percent_of_strongest": 8, "kinetic_energy_and_motion": "N 40%, O 33%, P 18%"}, {"frequency_cm-1": 116, "symmetry": "A1", "area_percent_of_strongest": 4, "kinetic_energy_and_motion": "K 77%"}, {"frequency_cm-1": 116, "symmetry": "B1", "area_percent_of_strongest": 1, "kinetic_energy_and_motion": "N 34%, K 34%"}, {"frequency_cm-1": 123, "symmetry": "B1", "area_percent_of_strongest": 3, "kinetic_energy_and_motion": "O 37%, N 36%"}, {"frequency_cm-1": 125, "symmetry": "B2", "area_percent_of_strongest": 14, "kinetic_energy_and_motion": "N 34%, K 28%, O 27%"}, {"frequency_cm-1": 140, "symmetry": "A2", "area_percent_of_strongest": "<1", "kinetic_energy_and_motion": "O 51%, N 28%, C 17%; turns C₂H₆PO₄N₄ groups"}, {"frequency_cm-1": 141, "symmetry": "B2", "area_percent_of_strongest": 6, "kinetic_energy_and_motion": "O 44%, K 25%, N 21%"}, {"frequency_cm-1": 145, "symmetry": "A1", "area_percent_of_strongest": 4, "kinetic_energy_and_motion": "O 49%, N 30%, C 17%; turns C₂H₆PO₄N₄ groups"}, {"frequency_cm-1": 145, "symmetry": "B1", "area_percent_of_strongest": 1, "kinetic_energy_and_motion": "K 40%, O 30%, N 18%"}, {"frequency_cm-1": 151, "symmetry": "B2", "area_percent_of_strongest": 12, "kinetic_energy_and_motion": "N 70%; bends C₂H₆PO₄N₄ groups"}, {"frequency_cm-1": 156, "symmetry": "A2", "area_percent_of_strongest": 4, "kinetic_energy_and_motion": "N 67%, O 18%; bends C₂H₆PO₄N₄ groups"}, {"frequency_cm-1": 162, "symmetry": "A1", "area_percent_of_strongest": 27, "kinetic_energy_and_motion": "O 72%; bends C₂H₆PO₄N₄ groups"}, {"frequency_cm-1": 164, "symmetry": "B1", "area_percent_of_strongest": 17, "kinetic_energy_and_motion": "N 46%, O 42%; bends C₂H₆PO₄N₄ groups"}, {"frequency_cm-1": 174, "symmetry": "A1", "area_percent_of_strongest": 22, "kinetic_energy_and_motion": "N 68%, O 19%; bends C₂H₆PO₄N₄ groups"}, {"frequency_cm-1": 182, "symmetry": "B1", "area_percent_of_strongest": 3, "kinetic_energy_and_motion": "N 73%, O 19%; bends C₂H₆PO₄N₄ groups"}, {"frequency_cm-1": 195, "symmetry": "A2", "area_percent_of_strongest": 4, "kinetic_energy_and_motion": "O 68%; bends C₂H₆PO₄N₄ groups"}, {"frequency_cm-1": 200, "symmetry": "B2", "area_percent_of_strongest": 7, "kinetic_energy_and_motion": "O 59%, N 35%; bends C₂H₆PO₄N₄ groups"}, {"frequency_cm-1": 237, "symmetry": "B2", "area_percent_of_strongest": 2, "kinetic_energy_and_motion": "O 61%, N 23%; bends C₂H₆PO₄N₄ groups"}, {"frequency_cm-1": 239, "symmetry": "A2", "area_percent_of_strongest": "<1", "kinetic_energy_and_motion": "O 43%, N 43%; bends C₂H₆PO₄N₄ groups"}, {"frequency_cm-1": 242, "symmetry": "B1", "area_percent_of_strongest": 2, "kinetic_energy_and_motion": "O 62%, N 26%; bends C₂H₆PO₄N₄ groups"}, {"frequency_cm-1": 252, "symmetry": "A1", "area_percent_of_strongest": 6, "kinetic_energy_and_motion": "N 44%, O 40%; bends C₂H₆PO₄N₄ groups"}, {"frequency_cm-1": 319, "symmetry": "A1", "area_percent_of_strongest": 10, "kinetic_energy_and_motion": "O 59%, N 28%; bends C₂H₆PO₄N₄ groups"}, {"frequency_cm-1": 335, "symmetry": "A2", "area_percent_of_strongest": 5, "kinetic_energy_and_motion": "O 53%, N 33%; bends C₂H₆PO₄N₄ groups"}, {"frequency_cm-1": 349, "symmetry": "A1", "area_percent_of_strongest": 1, "kinetic_energy_and_motion": "N 66%, O 27%; bends C₂H₆PO₄N₄ groups"}, {"frequency_cm-1": 352, "symmetry": "A2", "area_percent_of_strongest": 1, "kinetic_energy_and_motion": "N 57%, O 32%; bends C₂H₆PO₄N₄ groups"}, {"frequency_cm-1": 387, "symmetry": "B2", "area_percent_of_strongest": 4, "kinetic_energy_and_motion": "O 65%; bends C₂H₆PO₄N₄ groups"}, {"frequency_cm-1": 398, "symmetry": "A1", "area_percent_of_strongest": 12, "kinetic_energy_and_motion": "O 73%; bends C₂H₆PO₄N₄ groups"}, {"frequency_cm-1": 400, "symmetry": "A2", "area_percent_of_strongest": 2, "kinetic_energy_and_motion": "O 70%; bends C₂H₆PO₄N₄ groups"}, {"frequency_cm-1": 406, "symmetry": "B1", "area_percent_of_strongest": "<1", "kinetic_energy_and_motion": "O 50%, P 24%, N 18%; bends C₂H₆PO₄N₄ groups"}, {"frequency_cm-1": 418, "symmetry": "B1", "area_percent_of_strongest": 7, "kinetic_energy_and_motion": "O 61%, N 20%; bends C₂H₆PO₄N₄ groups"}, {"frequency_cm-1": 420, "symmetry": "B2", "area_percent_of_strongest": "<1", "kinetic_energy_and_motion": "O 44%, N 27%; bends C₂H₆PO₄N₄ groups"}, {"frequency_cm-1": 537, "symmetry": "A2", "area_percent_of_strongest": "<1", "kinetic_energy_and_motion": "O 48%, P 33%; bends C₂H₆PO₄N₄ groups"}, {"frequency_cm-1": 545, "symmetry": "A1", "area_percent_of_strongest": 4, "kinetic_energy_and_motion": "O 48%, P 38%; bends C₂H₆PO₄N₄ groups"}, {"frequency_cm-1": 552, "symmetry": "B1", "area_percent_of_strongest": 2, "kinetic_energy_and_motion": "P 42%, O 34%; bends C₂H₆PO₄N₄ groups"}, {"frequency_cm-1": 556, "symmetry": "B2", "area_percent_of_strongest": 2, "kinetic_energy_and_motion": "P 46%, O 32%; bends C₂H₆PO₄N₄ groups"}, {"frequency_cm-1": 589, "symmetry": "A1", "area_percent_of_strongest": 2, "kinetic_energy_and_motion": "H 41%, N 29%, O 20%; bends C₂H₆PO₄N₄ groups"}, {"frequency_cm-1": 603, "symmetry": "B2", "area_percent_of_strongest": 2, "kinetic_energy_and_motion": "H 40%, N 23%, O 22%; bends C₂H₆PO₄N₄ groups"}, {"frequency_cm-1": 609, "symmetry": "A2", "area_percent_of_strongest": "<1", "kinetic_energy_and_motion": "H 34%, N 30%, O 23%; bends C₂H₆PO₄N₄ groups"}, {"frequency_cm-1": 609, "symmetry": "A1", "area_percent_of_strongest": 1, "kinetic_energy_and_motion": "H 75%; bends C₂H₆PO₄N₄ groups"}, {"frequency_cm-1": 614, "symmetry": "B1", "area_percent_of_strongest": "<1", "kinetic_energy_and_motion": "H 28%, N 27%, O 23%; bends C₂H₆PO₄N₄ groups"}, {"frequency_cm-1": 622, "symmetry": "A2", "area_percent_of_strongest": 1, "kinetic_energy_and_motion": "H 80%; bends C₂H₆PO₄N₄ groups"}, {"frequency_cm-1": 644, "symmetry": "B1", "area_percent_of_strongest": 1, "kinetic_energy_and_motion": "H 81%; bends C₂H₆PO₄N₄ groups"}, {"frequency_cm-1": 653, "symmetry": "B2", "area_percent_of_strongest": 3, "kinetic_energy_and_motion": "H 66%, N 18%; bends C₂H₆PO₄N₄ groups"}, {"frequency_cm-1": 693, "symmetry": "B2", "area_percent_of_strongest": "<1", "kinetic_energy_and_motion": "H 79%; bends C₂H₆PO₄N₄ groups"}, {"frequency_cm-1": 753, "symmetry": "A1", "area_percent_of_strongest": "<1", "kinetic_energy_and_motion": "C 60%, H 27%; bends C₂H₆PO₄N₄ groups"}, {"frequency_cm-1": 754, "symmetry": "A2", "area_percent_of_strongest": "<1", "kinetic_energy_and_motion": "H 51%, C 33%; bends C₂H₆PO₄N₄ groups"}, {"frequency_cm-1": 754, "symmetry": "B1", "area_percent_of_strongest": "<1", "kinetic_energy_and_motion": "H 58%, C 31%; bends C₂H₆PO₄N₄ groups"}, {"frequency_cm-1": 770, "symmetry": "A2", "area_percent_of_strongest": "<1", "kinetic_energy_and_motion": "H 58%, C 34%; bends C₂H₆PO₄N₄ groups"}, {"frequency_cm-1": 775, "symmetry": "B1", "area_percent_of_strongest": "<1", "kinetic_energy_and_motion": "H 70%, C 24%; bends C₂H₆PO₄N₄ groups"}, {"frequency_cm-1": 781, "symmetry": "A1", "area_percent_of_strongest": 2, "kinetic_energy_and_motion": "H 90%; bends C₂H₆PO₄N₄ groups"}, {"frequency_cm-1": 788, "symmetry": "B2", "area_percent_of_strongest": "<1", "kinetic_energy_and_motion": "C 71%; bends C₂H₆PO₄N₄ groups"}, {"frequency_cm-1": 792, "symmetry": "B1", "area_percent_of_strongest": "<1", "kinetic_energy_and_motion": "H 63%, C 21%; bends C₂H₆PO₄N₄ groups"}, {"frequency_cm-1": 830, "symmetry": "A1", "area_percent_of_strongest": 2, "kinetic_energy_and_motion": "H 75%, C 16%; bends C₂H₆PO₄N₄ groups"}, {"frequency_cm-1": 835, "symmetry": "A2", "area_percent_of_strongest": "<1", "kinetic_energy_and_motion": "N 70%; stretches P–N symmetrically"}, {"frequency_cm-1": 850, "symmetry": "A1", "area_percent_of_strongest": 47, "kinetic_energy_and_motion": "N 68%; stretches P–N symmetrically"}, {"frequency_cm-1": 856, "symmetry": "A2", "area_percent_of_strongest": 2, "kinetic_energy_and_motion": "H 79%; bends C₂H₆PO₄N₄ groups"}, {"frequency_cm-1": 862, "symmetry": "B2", "area_percent_of_strongest": 3, "kinetic_energy_and_motion": "H 84%; bends C₂H₆PO₄N₄ groups"}, {"frequency_cm-1": 880, "symmetry": "B1", "area_percent_of_strongest": "<1", "kinetic_energy_and_motion": "N 64%, P 18%; stretches P–N antisymmetrically"}, {"frequency_cm-1": 889, "symmetry": "B2", "area_percent_of_strongest": "<1", "kinetic_energy_and_motion": "N 54%, H 23%, P 16%; stretches P–N antisymmetrically"}, {"frequency_cm-1": 1054, "symmetry": "A1", "area_percent_of_strongest": 8, "kinetic_energy_and_motion": "O 71%, P 21%; stretches P–O symmetrically"}, {"frequency_cm-1": 1061, "symmetry": "B1", "area_percent_of_strongest": 2, "kinetic_energy_and_motion": "N 61%, H 20%; stretches C–N symmetrically"}, {"frequency_cm-1": 1063, "symmetry": "B2", "area_percent_of_strongest": "<1", "kinetic_energy_and_motion": "N 65%, H 22%; stretches C–N symmetrically"}, {"frequency_cm-1": 1064, "symmetry": "A2", "area_percent_of_strongest": "<1", "kinetic_energy_and_motion": "O 61%, N 21%; stretches P–O symmetrically"}, {"frequency_cm-1": 1078, "symmetry": "A1", "area_percent_of_strongest": 26, "kinetic_energy_and_motion": "N 65%, H 19%; stretches C–N symmetrically"}, {"frequency_cm-1": 1083, "symmetry": "A2", "area_percent_of_strongest": "<1", "kinetic_energy_and_motion": "N 47%, O 21%, H 17%"}, {"frequency_cm-1": 1114, "symmetry": "B2", "area_percent_of_strongest": 1, "kinetic_energy_and_motion": "H 56%, N 21%, O 21%; bends C₂H₆PO₄N₄ groups"}, {"frequency_cm-1": 1117, "symmetry": "B1", "area_percent_of_strongest": "<1", "kinetic_energy_and_motion": "H 60%, N 23%; bends C₂H₆PO₄N₄ groups"}, {"frequency_cm-1": 1131, "symmetry": "A1", "area_percent_of_strongest": 22, "kinetic_energy_and_motion": "H 58%, N 20%, O 18%; bends C₂H₆PO₄N₄ groups"}, {"frequency_cm-1": 1138, "symmetry": "A2", "area_percent_of_strongest": "<1", "kinetic_energy_and_motion": "H 62%, N 20%, O 15%; bends C₂H₆PO₄N₄ groups"}, {"frequency_cm-1": 1230, "symmetry": "B2", "area_percent_of_strongest": 4, "kinetic_energy_and_motion": "O 51%, P 43%; stretches P–O antisymmetrically"}, {"frequency_cm-1": 1237, "symmetry": "B1", "area_percent_of_strongest": "<1", "kinetic_energy_and_motion": "O 51%, P 42%; stretches P–O antisymmetrically"}, {"frequency_cm-1": 1418, "symmetry": "A2", "area_percent_of_strongest": "<1", "kinetic_energy_and_motion": "H 57%; bends C₂H₆PO₄N₄ groups"}, {"frequency_cm-1": 1427, "symmetry": "A1", "area_percent_of_strongest": 5, "kinetic_energy_and_motion": "H 58%, N 18%; bends C₂H₆PO₄N₄ groups"}, {"frequency_cm-1": 1447, "symmetry": "B1", "area_percent_of_strongest": "<1", "kinetic_energy_and_motion": "H 61%; bends C₂H₆PO₄N₄ groups"}, {"frequency_cm-1": 1450, "symmetry": "B2", "area_percent_of_strongest": "<1", "kinetic_energy_and_motion": "H 62%; bends C₂H₆PO₄N₄ groups"}, {"frequency_cm-1": 1459, "symmetry": "B1", "area_percent_of_strongest": "<1", "kinetic_energy_and_motion": "C 61%, N 24%; stretches C–N antisymmetrically"}, {"frequency_cm-1": 1466, "symmetry": "B2", "area_percent_of_strongest": "<1", "kinetic_energy_and_motion": "C 59%, N 22%, H 18%; stretches C–N antisymmetrically"}, {"frequency_cm-1": 1498, "symmetry": "A1", "area_percent_of_strongest": 1, "kinetic_energy_and_motion": "C 61%, H 24%; stretches C–N antisymmetrically"}, {"frequency_cm-1": 1525, "symmetry": "A2", "area_percent_of_strongest": 2, "kinetic_energy_and_motion": "C 64%, N 18%; stretches C–N antisymmetrically"}, {"frequency_cm-1": 1568, "symmetry": "B1", "area_percent_of_strongest": 1, "kinetic_energy_and_motion": "H 70%, C 17%; bends C₂H₆PO₄N₄ groups"}, {"frequency_cm-1": 1570, "symmetry": "A2", "area_percent_of_strongest": 6, "kinetic_energy_and_motion": "H 59%, C 27%; bends C₂H₆PO₄N₄ groups"}, {"frequency_cm-1": 1606, "symmetry": "B2", "area_percent_of_strongest": 5, "kinetic_energy_and_motion": "H 70%, C 16%; bends C₂H₆PO₄N₄ groups"}, {"frequency_cm-1": 1608, "symmetry": "A1", "area_percent_of_strongest": 4, "kinetic_energy_and_motion": "H 59%, C 24%; bends C₂H₆PO₄N₄ groups"}, {"frequency_cm-1": 1654, "symmetry": "B2", "area_percent_of_strongest": 1, "kinetic_energy_and_motion": "C 47%, H 30%"}, {"frequency_cm-1": 1657, "symmetry": "A1", "area_percent_of_strongest": 6, "kinetic_energy_and_motion": "H 40%, C 38%"}, {"frequency_cm-1": 1691, "symmetry": "A2", "area_percent_of_strongest": "<1", "kinetic_energy_and_motion": "H 48%, C 30%, N 17%"}, {"frequency_cm-1": 1705, "symmetry": "B1", "area_percent_of_strongest": "<1", "kinetic_energy_and_motion": "C 44%, H 33%"}, {"frequency_cm-1": 3274, "symmetry": "B2", "area_percent_of_strongest": 14, "kinetic_energy_and_motion": "H 93%; stretches N–H"}, {"frequency_cm-1": 3275, "symmetry": "A1", "area_percent_of_strongest": 35, "kinetic_energy_and_motion": "H 93%; stretches N–H"}, {"frequency_cm-1": 3277, "symmetry": "B1", "area_percent_of_strongest": 12, "kinetic_energy_and_motion": "H 93%; stretches N–H"}, {"frequency_cm-1": 3306, "symmetry": "A2", "area_percent_of_strongest": 12, "kinetic_energy_and_motion": "H 93%; stretches N–H"}, {"frequency_cm-1": 3340, "symmetry": "A2", "area_percent_of_strongest": 20, "kinetic_energy_and_motion": "H 94%; stretches N–H"}, {"frequency_cm-1": 3343, "symmetry": "A1", "area_percent_of_strongest": 100, "kinetic_energy_and_motion": "H 94%; stretches N–H"}, {"frequency_cm-1": 3367, "symmetry": "B2", "area_percent_of_strongest": "<1", "kinetic_energy_and_motion": "H 94%; stretches N–H"}, {"frequency_cm-1": 3372, "symmetry": "B1", "area_percent_of_strongest": 2, "kinetic_energy_and_motion": "H 94%; stretches N–H"}, {"frequency_cm-1": 3563, "symmetry": "B1", "area_percent_of_strongest": 4, "kinetic_energy_and_motion": "H 92%; stretches N–H"}, {"frequency_cm-1": 3565, "symmetry": "B2", "area_percent_of_strongest": 3, "kinetic_energy_and_motion": "H 92%; stretches N–H"}, {"frequency_cm-1": 3566, "symmetry": "A1", "area_percent_of_strongest": 6, "kinetic_energy_and_motion": "H 92%; stretches N–H"}, {"frequency_cm-1": 3570, "symmetry": "A2", "area_percent_of_strongest": 3, "kinetic_energy_and_motion": "H 92%; stretches N–H"}], "optical_modes_by_where_symmetry_allows_them": {"Raman": "26A2", "Raman and infrared": "25A1 + 27B1 + 27B2"}, "mean_electronic_permittivity": 2.55}, "ground_state": {"method": "r²SCAN+rVV10", "program": "dft", "energy_above_hull_meV_per_atom": 30, "magnetic_order": "none"}, "notes_on_the_results": {"notes": ["In the vibration at 3343 cm⁻¹, with the largest move of an atom taken as 0.1 Å, the first-order changes of length include +0.01 to +0.11 Å for N–H (1.01 to 1.03 Å long).", "For the three strongest lines, the sites with at least 15% of the kinetic energy are: H3 (86%) in the A1 line at 3343 cm⁻¹; N2 (52%) and N1 (16%) in the A1 line at 850 cm⁻¹; H2 (92%) in the A1 line at 3275 cm⁻¹. An element's sites are numbered in the structure's order.", "A separate calculation of its harmonic spectrum, by frozen waves, found no imaginary mode at its own wavevectors."]}, "run_times": {"this_property": ["r²SCAN+rVV10 finite-difference Γ-point phonons with their ground state (36 atoms, 3×3×3 k-mesh): 3.5 min on 16 vCPUs (AMD EPYC).", "r²SCAN DFPT permittivity and Born charges with their ground state (36 atoms, 3×3×3 k-mesh, further k-points of its own for the field's response): 13 s on 16 vCPUs (AMD EPYC).", "r²SCAN DFPT Raman tensors and χ⁽²⁾ with their ground state (36 atoms, 3×3×3 k-mesh, further k-points of its own for the field's response): 30 s on 16 vCPUs (AMD EPYC).", "Together these used 68 vCPU-minutes."]}}